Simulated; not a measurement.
{"formula": "MgV2O5", "space_group": "Cmcm", "property": "magnetic ground state among collinear orders", "method": {"name": "r²SCAN+U (U = 1 eV on V)", "program": "dft", "known_error": "On oxides and halides with a U in our tests, it told rightly whether a magnet has a net moment or is an antiferromagnet in 158 of 184, missed measured ordered moments by 0.3 μB on average, and gave an order to 10 of 11 that really have none."}, "notes": ["The moments are spins alone, and a site's is that within a sphere whose radius is about 0.4 of its atom's shortest bond.", "A label such as O2 counts that element's sites, in the structure's order.", "A U can give moments to a compound with one d electron that really has none, as it does the metal SrVO₃, and VO₂, whose ions really pair."], "caution": "Some of these results are doubtful; see the notes after them.", "values": {"magnetic_order": "antiferromagnetic", "kind_of_order_is_decided_in_this_method": true, "net_moment_μB_per_formula_unit": 0.0, "site_moments_μB": {"V": [0.7, -0.7], "O2": [0.09, -0.09]}, "list_of_orders": [{"order": "spins opposed in none of the V–V pairs at 3.00 Å, all at 3.36 Å, none at 3.67 Å and none at 4.54 Å", "energy_meV_per_magnetic_atom": -2.8}, {"order": "spins opposed in none of the V–V pairs at 3.00 Å, all at 3.36 Å, none at 3.67 Å and all at 4.54 Å", "energy_meV_per_magnetic_atom": -2.4}, {"order": "the ground state's order (spins opposed in half of the V–V pairs at 3.00 Å, all at 3.36 Å, all at 3.67 Å and none at 4.54 Å)", "energy_meV_per_magnetic_atom": -2.3}, {"order": "spins opposed in half of the V–V pairs at 3.00 Å, all at 3.36 Å, all at 3.67 Å and all at 4.54 Å", "energy_meV_per_magnetic_atom": -2.3}, {"order": "parallel spins", "energy_meV_per_magnetic_atom": 0}, {"order": "spins opposed in all of the V–V pairs at 3.00 Å, all at 3.36 Å, none at 3.67 Å and all at 4.54 Å", "energy_meV_per_magnetic_atom": 6.0}]}, "structure": {"cell": {"a": 3.672, "b": 9.989, "c": 11.024}, "sites": [["Mg", "4c", 0, 0.1111, 0.25], ["V", "8f", 0, 0.1999, 0.5972], ["O", "4c", 0, 0.6981, 0.25], ["O", "8f", 0, 0.041, 0.6274], ["O", "8f", 0, 0.2361, 0.0779]], "relaxed_in": "r²SCAN+U (U = 1 eV on V)", "starting_structure": "a calculated one from the Materials Project"}, "measured": ["Measurements find no magnetic order, down to 2.5 K, by muon spin rotation (quoted by Johnston et al., arXiv:cond-mat/0001147, 2000)."], "ground_state": {"method": "r²SCAN+U", "program": "dft", "energy_above_hull_meV_per_atom": 20}, "notes_on_the_results": {"notes": ["By their coarse meshes of k-points, the list's energies can be several meV off.", "Spins are opposed in half of the V–V pairs at 2.99 Å and in all at 3.37 Å.", "This is the lowest state found from 14 collinear starts. The list's distances and energies, per V, are from rougher runs with fewer k-points, on the structure relaxed from parallel spins. With the two compared states relaxed and with the full k-points, this state lies 3.2 meV per V below parallel spins. The order that is lowest in the list has no final run to set against this one, so the pattern of the opposed spins is in doubt. The list leaves out further states, from −1.8 up.", "The electrons with a U may settle in several states, and this is the lowest that a search found in this cell."]}}